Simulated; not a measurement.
{"molecule": "RuMeCl", "what": "How chloro(methyl)ruthenium ionises, takes up an electron and breaks into ions, in the gas", "formula": "CH3ClRu", "ligands": {"Me": "methyl"}, "about": "Each species is calculated as one molecule in vacuum, in its lowest form found. Molecules are chosen to fill series, and some have never been made.", "series": ["The ions of MMeCl, in the gas", "The ions of RuClX, in the gas", "The ions of RuMeX, in the gas", "The ions of RuMe₂₋ₙClₙ, in the gas", "The ions of RuMeClₙ, in the gas", "Ions by the loss of Me from MMeCl, in the gas", "Ions by the loss of X from RuClX, in the gas", "Ions by the loss of Me from RuMeX, in the gas", "Ions by the loss of Me from RuMeClₙ, in the gas", "Ions by the loss of Cl from MMeCl, in the gas", "Ions by the loss of Cl from RuClX, in the gas", "Ions by the loss of X from RuMeX, in the gas", "Ions by the loss of Cl from RuMeClₙ, in the gas"], "method": {"program": "PySCF 2.15.1, with density fitting. Our own code converges most of its orbitals, by direct minimisation, moves the atoms, and does some of its sums in a faster order.", "structures": "Relaxed in ωB97X-D3(BJ) and def2-TZVP (def2-SVP on C and H past 12 atoms), with core potentials beyond Kr, and with diffuse s and p functions for an anion. Differences of its forces gave the harmonic vibrations. Hirshfeld's charges and spins rest on spherical, spin-restricted Hartree–Fock atoms in their ground configurations, with fractional fillings.", "search": "A neutral's shapes, conformers and spins were searched with the learned potential OrbMol-v2, and then with DFT. Each ion was relaxed in its likely spins, first in def2-SVP, from the neutral's structure, from forms that the potential proposed and, with up to 8 atoms, from stretched and bent ones. It's the lowest form that any start reached, even if its bonds changed. Other isomers weren't searched for, and may lie lower.", "energies": "Differences of single points on those structures, with all electrons and scalar relativity (X2C), in x2c-TZVPPall with diffuse s, p and d functions (on H, x2c-TZVPall with a diffuse s). Each electronic state is the lowest found in ωB97X-D3(BJ), and the other methods start from it. Open shells are unrestricted, and so is a singlet where that was found to lower it. The main method is ωB97M-V, whose VV10 term is added after convergence, and B2GP-PLYP is a double hybrid. Each species has the spin that is lowest in ωB97M-V, unless all three other functionals put another lower. PBE0, and r²SCAN more so, tend to spread a hole or an extra electron too widely, which makes such ions too stable. An anion counts only if it holds its electron, in ωB97M-V and at its own structure, since the energy of one that doesn't depends on the basis.", "CCSD(T)": "On BHandHLYP's determinant of the same state, in x2c-QZVPPall with diffuse s to f functions (on H, x2c-TZVPPall with diffuse s and p). The empty orbitals are cut to the natural ones with fillings over about 10⁻⁴, and MP2 adds the rest. The valence is correlated, with the outer core of groups 1 to 12 and the filled d shell of groups 13 and 14. It isn't extrapolated to a complete basis.", "shared_terms": "Every method's value includes the same spin–orbit shift, from two-component X2C with Boettger's screening, in a split-valence basis, with 30% exact and 70% non-collinear Slater exchange, whose spin part is scaled where a transition metal's spin would otherwise change. In tests that scaling itself lowered a state by up to 0.14 eV (2% of an ionisation energy), and which states had it isn't recorded. The shift can also miss much of a degenerate level's lowering, which matters most in small radicals of heavy metals. Adiabatic values and thresholds are for 0 K, with the same unscaled zero-point energies. Vertical ones have none. An affinity is positive where the anion lies below the neutral.", "neutrals_whose_search_was_refined_in_PBE0-D3(BJ)_in_dft": ["RuCl", "CH3"]}, "checks_against_measurements": ["On 24 measured vertical ionisation energies of transition metals' compounds (d⁰ and d¹⁰ halides and oxides, metallocenes and two carbonyls), ωB97M-V is off by a mean of 0.22 eV (2.3%), which passes the limit of 5% that was set beforehand, as do its trends. It had no case like this one, so this counts as unchecked.", "On 23 measured adiabatic ionisation energies of transition metals' compounds (small oxides, carbonyls, Cp compounds and three monofluorides), ωB97M-V is off by a mean of 0.22 eV (2.9%), which passes the limit of 5% that was set beforehand, as do its trends. It had no case like this one, so this counts as unchecked.", "On 36 measured adiabatic electron affinities of transition metals' compounds (mostly oxides and carbonyls, with only two halides), ωB97M-V is off by a mean of 0.20 eV (9.8%), which passes the limit of 12% that was set beforehand, as do its trends. It had no case like this one, so this counts as unchecked.", "On 14 measured vertical detachment energies (two thirds of them of metal halides' closed-shell anions), ωB97M-V is off by a mean of 0.13 eV (2.7%), but that is too few to judge. It gave no value for 1 more. Its mean signed error is -2.0%, and its largest is 0.22 eV. Its differences between related molecules are 17% off, and 5 of the 5 that are clearly not zero have the right sign. The other methods' mean errors are PBE0-D3(BJ) 11.1% on 14, r²SCAN-D4 15.0% on 14, B2GP-PLYP-D3(BJ) 5.4% on 14, CCSD(T) 1.2% on 14.", "On 16 measured thresholds of dissociative ionisation (of halomethanes, three hydrides and three carbonyls), ωB97M-V is off by a mean of 0.25 eV (2.1%), which passes the limit of 3% that was set beforehand, as do its trends. It had no case like this one, so this counts as unchecked.", "Vertical affinities and the other thresholds have no check of their own."], "check_of_the_search": "120 of these molecules, of up to 25 atoms, were drawn at random and calculated again from other starts, with twice the search. Of 63 main-group ones, 59 kept their ionisation energies and adiabatic affinity within 0.05 eV (about 0.5% of an ionisation energy), and in 1 a value changed by over 0.2 eV or only one search found the ion. Of 57 with a transition metal, 54 kept their ionisation energies and adiabatic affinity within 0.05 eV (about 0.5% of an ionisation energy), and in none a value changed by over 0.2 eV or only one search found the ion.", "check_in_a_second_code": "Psi4 1.11 repeated ωB97M-V's single points for 56 small molecules drawn at random, from its own first guess and with no search for the electronic state. Of 99 adiabatic ionisation energies and affinities, 88 agree within 0.02 eV (about 0.2% of an ionisation energy, or 1% of an affinity), and 9 differ by over 0.1 eV. In 8 of those Psi4's total energies are the higher, as they would be if it stopped in a higher state. The median difference is 0.3 meV. ", "doubts": ["Some of these results are doubtful; see the notes after them."], "ionisation": {"vertical_ionisation_energy": {"eV": {"ωB97M-V": 9.08, "PBE0-D3(BJ)": 9.05, "r²SCAN-D4": 8.92, "B2GP-PLYP-D3(BJ)": 9.25, "CCSD(T)": 9.24}, "agreement": "They agree on its sign, and span 0.33 eV (4% of ωB97M-V's).", "of_which_eV": {"spin–orbit": -0.09}}, "adiabatic_ionisation_energy": {"eV": {"ωB97M-V": 8.18, "PBE0-D3(BJ)": 8.1, "r²SCAN-D4": 7.99, "B2GP-PLYP-D3(BJ)": 8.16, "CCSD(T)": 8.21}, "agreement": "They agree on its sign, and span 0.22 eV (3% of ωB97M-V's).", "of_which_eV": {"zero-point": 0.03, "spin–orbit": 0.01}}, "the_ion's_relaxation_from_the_neutral's_structure_in_ωB97M-V_eV": -1.04, "the_orbital_that_is_emptied_in_ωB97M-V": {"percent_on": {"C 2p": 46, "Ru 5s": 24, "Ru 4d": 21, "beyond the free atoms' filled and partly filled shells": 5}, "rms_radius_Å": 1.6, "without_that_electron_it_is_a": "quartet"}}, "attachment": {"vertical_electron_affinity": {"eV": {"ωB97M-V": 2.07, "PBE0-D3(BJ)": 1.84, "r²SCAN-D4": 1.86, "B2GP-PLYP-D3(BJ)": 2.05, "CCSD(T)": 2.05}, "agreement": "They agree on its sign, and span 0.23 eV (11% of ωB97M-V's).", "of_which_eV": {"spin–orbit": 0.0}}, "adiabatic_electron_affinity": {"eV": {"ωB97M-V": 2.2, "PBE0-D3(BJ)": 1.93, "r²SCAN-D4": 1.93, "B2GP-PLYP-D3(BJ)": 2.15, "CCSD(T)": 2.15}, "agreement": "They agree on its sign, and span 0.27 eV (12% of ωB97M-V's).", "of_which_eV": {"zero-point": 0.03, "spin–orbit": 0.01}}, "anion's_vertical_detachment_energy": {"eV": {"ωB97M-V": 2.23, "PBE0-D3(BJ)": 1.98, "r²SCAN-D4": 1.99, "B2GP-PLYP-D3(BJ)": 2.19, "CCSD(T)": 2.17}, "agreement": "They agree on its sign, and span 0.25 eV (11% of ωB97M-V's).", "of_which_eV": {"spin–orbit": 0.01}}, "the_ion's_relaxation_from_the_neutral's_structure_in_ωB97M-V_eV": -0.1, "the_extra_electron's_orbital_in_the_relaxed_anion_in_ωB97M-V": {"percent_on": {"Ru 4d": 45, "Ru 5s": 42, "C 2p": 11}, "rms_radius_Å": 1.7, "without_that_electron_it_is_a": "quintet"}}, "breaking": {"a_threshold_is": "The least energy that an electron has to bring, for two parts at rest in their lowest forms. An ion can appear later than that, since no barrier or rate of breaking is calculated, and attachment happens only at the molecule's resonances, which aren't calculated either. A negative threshold means that the step gives out energy. To break a bond into neutrals or an ion pair, an electron usually has to excite the molecule first, which can take several eV more than the energy given. Only the breaks that are listed were calculated, and another, such as one within a ligand or the loss of H2 or HX, may need less.", "breaks": [{"parts": [{"species": "RuCl", "name": "ruthenium monochloride", "spins": {"RuCl": "quartet", "RuCl⁺": "quintet", "RuCl⁻": "quintet"}, "in_ωB97M-V_eV": {"adiabatic ionisation energy": 8.3, "adiabatic electron affinity": 1.24}}, {"species": "CH3", "name": "methyl radical", "spins": {"CH3": "doublet", "CH3⁺": "singlet", "CH3⁻": "singlet"}, "in_ωB97M-V_eV": {"adiabatic ionisation energy": 9.74, "adiabatic electron affinity": 0.05}}], "thresholds": [{"bond dissociation energy at 0 K": "RuMeCl → RuCl + CH3", "eV": {"ωB97M-V": 2.06, "PBE0-D3(BJ)": 2.23, "r²SCAN-D4": 2.29, "B2GP-PLYP-D3(BJ)": 2.16, "CCSD(T)": 2.34}, "agreement": "They agree on its sign, and span 0.28 eV (14% of ωB97M-V's).", "of_which_eV": {"zero-point": -0.12, "spin–orbit": -0.16}}, {"dissociative ionisation": "e⁻ + RuMeCl → RuCl⁺ + CH3 + 2 e⁻", "eV": {"ωB97M-V": 10.36, "PBE0-D3(BJ)": 10.38, "r²SCAN-D4": 10.34, "B2GP-PLYP-D3(BJ)": 10.34, "CCSD(T)": 10.46}, "agreement": "They agree on its sign, and span 0.12 eV (1% of ωB97M-V's).", "of_which_eV": {"zero-point": -0.11, "spin–orbit": 0.0}, "dissociation_energy_of_RuMeCl⁺_into_these_in_ωB97M-V_eV": 2.18}, {"dissociative ionisation": "e⁻ + RuMeCl → RuCl + CH3⁺ + 2 e⁻", "eV": {"ωB97M-V": 11.79, "PBE0-D3(BJ)": 12.22, "r²SCAN-D4": 12.44, "B2GP-PLYP-D3(BJ)": 11.94, "CCSD(T)": 12.15}, "agreement": "They agree on its sign, and span 0.65 eV (6% of ωB97M-V's).", "of_which_eV": {"zero-point": -0.08, "spin–orbit": -0.16}, "dissociation_energy_of_RuMeCl⁺_into_these_in_ωB97M-V_eV": 3.62}, {"dissociative attachment": "e⁻ + RuMeCl → RuCl⁻ + CH3", "eV": {"ωB97M-V": 0.82, "PBE0-D3(BJ)": 0.9, "r²SCAN-D4": 0.78, "B2GP-PLYP-D3(BJ)": 0.77, "CCSD(T)": 0.77}, "agreement": "They agree on its sign, and span 0.13 eV (16% of ωB97M-V's).", "of_which_eV": {"zero-point": -0.13, "spin–orbit": -0.01}, "dissociation_energy_of_RuMeCl⁻_into_these_in_ωB97M-V_eV": 3.02}, {"dissociative attachment": "e⁻ + RuMeCl → RuCl + CH3⁻", "eV": {"ωB97M-V": 2.0, "PBE0-D3(BJ)": 2.3, "r²SCAN-D4": 2.42, "B2GP-PLYP-D3(BJ)": 2.21, "CCSD(T)": 2.29}, "agreement": "They agree on its sign, and span 0.42 eV (21% of ωB97M-V's).", "of_which_eV": {"zero-point": -0.15, "spin–orbit": -0.16}, "dissociation_energy_of_RuMeCl⁻_into_these_in_ωB97M-V_eV": 4.2}, {"ion pair": "e⁻ + RuMeCl → RuCl⁺ + CH3⁻ + e⁻", "eV": {"ωB97M-V": 10.31, "PBE0-D3(BJ)": 10.45, "r²SCAN-D4": 10.47, "B2GP-PLYP-D3(BJ)": 10.39, "CCSD(T)": 10.41}, "agreement": "They agree on its sign, and span 0.16 eV (2% of ωB97M-V's).", "of_which_eV": {"zero-point": -0.14, "spin–orbit": 0.0}}]}, {"parts": [{"species": "RuMe", "name": "methylruthenium", "spins": {"RuMe": "quartet", "RuMe⁺": "quintet", "RuMe⁻": "triplet"}, "in_ωB97M-V_eV": {"adiabatic ionisation energy": 7.51, "adiabatic electron affinity": 0.7}}, {"species": "Cl", "name": "chlorine atom", "spins": {"Cl": "doublet", "Cl⁺": "triplet", "Cl⁻": "singlet"}, "in_ωB97M-V_eV": {"adiabatic ionisation energy": 12.99, "adiabatic electron affinity": 3.59}}], "thresholds": [{"bond dissociation energy at 0 K": "RuMeCl → RuMe + Cl", "eV": {"ωB97M-V": 3.66, "PBE0-D3(BJ)": 3.7, "r²SCAN-D4": 3.82, "B2GP-PLYP-D3(BJ)": 3.62, "CCSD(T)": 3.75}, "agreement": "They agree on its sign, and span 0.20 eV (5% of ωB97M-V's).", "of_which_eV": {"zero-point": -0.03, "spin–orbit": -0.04}}, {"dissociative ionisation": "e⁻ + RuMeCl → RuMe⁺ + Cl + 2 e⁻", "eV": {"ωB97M-V": 11.16, "PBE0-D3(BJ)": 11.16, "r²SCAN-D4": 11.28, "B2GP-PLYP-D3(BJ)": 11.06, "CCSD(T)": 11.17}, "agreement": "They agree on its sign, and span 0.22 eV (2% of ωB97M-V's).", "of_which_eV": {"zero-point": -0.03, "spin–orbit": -0.04}, "dissociation_energy_of_RuMeCl⁺_into_these_in_ωB97M-V_eV": 2.98}, {"dissociative ionisation": "e⁻ + RuMeCl → RuMe + Cl⁺ + 2 e⁻", "eV": {"ωB97M-V": 16.64, "PBE0-D3(BJ)": 16.67, "r²SCAN-D4": 16.85, "B2GP-PLYP-D3(BJ)": 16.5, "CCSD(T)": 16.65}, "agreement": "They agree on its sign, and span 0.35 eV (2% of ωB97M-V's).", "of_which_eV": {"zero-point": -0.03, "spin–orbit": -0.01}, "dissociation_energy_of_RuMeCl⁺_into_these_in_ωB97M-V_eV": 8.46}, {"dissociative attachment": "e⁻ + RuMeCl → RuMe⁻ + Cl", "eV": {"ωB97M-V": 2.96, "PBE0-D3(BJ)": 3.05, "r²SCAN-D4": 3.05, "B2GP-PLYP-D3(BJ)": 3.03, "CCSD(T)": 2.91}, "agreement": "They agree on its sign, and span 0.14 eV (5% of ωB97M-V's).", "of_which_eV": {"zero-point": -0.05, "spin–orbit": -0.04}, "dissociation_energy_of_RuMeCl⁻_into_these_in_ωB97M-V_eV": 5.16}, {"dissociative attachment": "e⁻ + RuMeCl → RuMe + Cl⁻", "eV": {"ωB97M-V": 0.07, "PBE0-D3(BJ)": 0.18, "r²SCAN-D4": 0.25, "B2GP-PLYP-D3(BJ)": 0.11, "CCSD(T)": 0.22}, "agreement": "They agree on its sign, and span 0.18 eV (257% of ωB97M-V's).", "of_which_eV": {"zero-point": -0.03, "spin–orbit": 0.0}, "dissociation_energy_of_RuMeCl⁻_into_these_in_ωB97M-V_eV": 2.27}, {"ion pair": "e⁻ + RuMeCl → RuMe⁺ + Cl⁻ + e⁻", "eV": {"ωB97M-V": 7.57, "PBE0-D3(BJ)": 7.64, "r²SCAN-D4": 7.71, "B2GP-PLYP-D3(BJ)": 7.55, "CCSD(T)": 7.65}, "agreement": "They agree on its sign, and span 0.16 eV (2% of ωB97M-V's).", "of_which_eV": {"zero-point": -0.03, "spin–orbit": 0.0}}]}], "notes": ["In ωB97M-V the lowest dissociative ionisation here is e⁻ + RuMeCl → RuCl⁺ + CH3 + 2 e⁻, at 10.36 eV. It's the lowest in the other methods too.", "In ωB97M-V the lowest dissociative attachment here is e⁻ + RuMeCl → RuMe + Cl⁻, at 0.07 eV. It's the lowest in the other methods too."]}, "structures": [{"species": "RuMeCl", "spin": "quintet", "⟨S²⟩_in_ωB97M-V": 6.01, "spins_relaxed": ["singlet", "triplet", "quintet"], "electronic_energies_of_other_low_spins_over_this_one_eV": {"triplet": {"ωB97M-V": 0.06, "PBE0-D3(BJ)": 0.2, "r²SCAN-D4": 0.15, "B2GP-PLYP-D3(BJ)": 0.12}, "singlet": {"ωB97M-V": 0.43, "PBE0-D3(BJ)": 0.55, "r²SCAN-D4": 0.52, "B2GP-PLYP-D3(BJ)": 0.54, "note": "This is a mixture of spins (⟨S²⟩ is 0.98 in ωB97M-V), so the pure singlet's gap may differ much."}}, "starts_relaxed": {"by the learned potential": 58, "by DFT": 15}, "in_ωB97X-D3(BJ)": {"parts": [{"part": "Ru", "count": 1, "Hirshfeld_charge_e": 0.54, "Hirshfeld_spin": 3.56}, {"part": "Me", "count": 1, "distances_Å": {"Ru–C": 2.074}, "Hirshfeld_charge_e": -0.21, "Hirshfeld_spin": 0.21}, {"part": "Cl", "count": 1, "distances_Å": {"Ru–Cl": 2.278}, "Hirshfeld_charge_e": -0.33, "Hirshfeld_spin": 0.23}], "angles_degrees": {"C–Ru–Cl": [162]}, "zero_point_energy_eV": 0.955, "harmonic_wavenumbers_cm⁻¹": "6i 62 370 535 550 559 1198 1434 1435 3031 3113 3117", "atoms_Å": "Ru 0.000 0.000 0.000; C -0.422 0.956 -1.792; H -1.487 1.206 -1.863; H -0.165 0.305 -2.634; H 0.154 1.883 -1.885; Cl 0.672 -1.557 1.521"}}, {"species": "RuMeCl⁺", "spin": "quartet", "⟨S²⟩_in_ωB97M-V": 3.78, "spins_relaxed": ["doublet", "quartet", "sextet"], "starts_relaxed": {"by the learned potential": 54, "by DFT": 12}, "in_ωB97X-D3(BJ)": {"parts": [{"part": "Ru", "count": 1, "Hirshfeld_charge_e": 0.84, "Hirshfeld_spin": 2.63}, {"part": "Me", "count": 1, "distances_Å": {"Ru–C": 1.99}, "Hirshfeld_charge_e": 0.13, "Hirshfeld_spin": -0.02}, {"part": "Cl", "count": 1, "distances_Å": {"Ru–Cl": 2.121}, "Hirshfeld_charge_e": 0.02, "Hirshfeld_spin": 0.39}], "angles_degrees": {"C–Ru–Cl": [102]}, "zero_point_energy_eV": 0.989, "harmonic_wavenumbers_cm⁻¹": "86 123 472 530 680 716 1264 1364 1446 2939 3135 3203", "atoms_Å": "Ru 0.000 0.000 0.000; C -1.348 0.139 -1.458; H -2.362 0.247 -1.075; H -1.251 -0.666 -2.186; H -0.966 1.099 -1.865; Cl -0.550 -1.835 0.910"}}, {"species": "RuMeCl⁻", "spin": "quartet", "⟨S²⟩_in_ωB97M-V": 3.77, "spins_relaxed": ["doublet", "quartet", "sextet"], "starts_relaxed": {"by the learned potential": 54, "by DFT": 12}, "in_ωB97X-D3(BJ)": {"parts": [{"part": "Ru", "count": 1, "Hirshfeld_charge_e": -0.06, "Hirshfeld_spin": 2.81}, {"part": "Me", "count": 1, "distances_Å": {"Ru–C": 2.136}, "Hirshfeld_charge_e": -0.44, "Hirshfeld_spin": 0.07}, {"part": "Cl", "count": 1, "distances_Å": {"Ru–Cl": 2.356}, "Hirshfeld_charge_e": -0.51, "Hirshfeld_spin": 0.11}], "angles_degrees": {"C–Ru–Cl": [177]}, "zero_point_energy_eV": 0.93, "harmonic_wavenumbers_cm⁻¹": "25 71 294 473 485 491 1124 1444 1447 3005 3063 3072", "atoms_Å": "Ru 0.000 0.000 0.000; C -0.358 1.139 -1.771; H -1.397 1.493 -1.811; H -0.173 0.545 -2.675; H 0.294 2.022 -1.813; Cl 0.394 -1.351 1.889"}}], "notes_on_the_results": {"doubts": ["ωB97M-V is 0.35 eV from CCSD(T) for e⁻ + RuMeCl → RuCl + CH3⁺ + 2 e⁻, so the main value is unsure.", "The triplet of RuMeCl lies too close to its quintet to be sure of its spin.", "The triplet of RuMe⁺ lies too close to its quintet to be sure of its spin.", "In ωB97M-V, RuMe⁻ is a mixture of spins (⟨S²⟩ is 2.24, against 2.00 for a pure triplet), and no energy is corrected for that.", "In the reference determinant of CCSD(T), RuMeCl⁺ at the neutral's structure is a mixture of spins (⟨S²⟩ is 4.17, against 3.75 for a pure quartet), which makes CCSD(T) and B2GP-PLYP-D3(BJ) less sure."]}, "run_times": ["search over shapes, conformers and spins, with the learned potential OrbMol-v2, 2 runs (5 to 6 atoms): 15 to 22 s each on 4 vCPUs (AMD EPYC, Intel Xeon).", "ωB97X-D3(BJ) relaxations of a neutral species, with its vibrations, and its single points in four functionals and with spin–orbit coupling, and its ions at that structure, its Hartree–Fock orbitals and its dipole in small fields, in PySCF, 5 runs (1 to 6 atoms): 20 to 1,034 s each on 4 vCPUs (AMD EPYC, Intel Xeon).", "CCSD(T) in a quadruple-zeta basis, in PySCF, 12 runs (2 to 6 atoms): 70 to 1,084 s each on 8 vCPUs (AMD EPYC, Intel Xeon).", "search over the ions' shapes, conformers and spins, with the learned potential OrbMol-v2, 3 runs (4 to 6 atoms): 18 to 29 s each on 4 vCPUs (AMD EPYC, Intel Xeon).", "ωB97X-D3(BJ) relaxations of a cation, with its vibrations, and its single points in four functionals and with spin–orbit coupling, in PySCF, 5 runs (1 to 6 atoms): 14 to 751 s each on 4 vCPUs (AMD EPYC).", "ωB97X-D3(BJ) relaxations of an anion, with its vibrations, and its single points in four functionals and with spin–orbit coupling, in PySCF, 5 runs (1 to 6 atoms): 13 to 917 s each on 4 vCPUs (AMD EPYC).", "CCSD(T) in a quadruple-zeta basis, in PySCF, 6 runs (1 to 4 atoms): 6 to 14 s each on 4 vCPUs (AMD EPYC)."]}